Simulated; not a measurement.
{"formula": "FrTaTeO6", "space_group": "P312", "property": "spin–orbit splittings at the band edges", "method": {"name": "r²SCAN with spin–orbit coupling", "program": "dft", "known_error": "In our tests on 11 semiconductors with no atom heavier than tellurium, r²SCAN's split-off energies were typically 5% under the measured ones (in Carrier and Wei, arXiv:cond-mat/0403409), while its gaps are usually too narrow, and its spin splittings have had only one test against measurement (Sakano et al., arXiv:1205.3005)."}, "notes": ["The bands, and so the gap, were made self-consistent with spin–orbit coupling, with no atom moved.", "Coordinates of k are in the reciprocal axes of the conventional cell.", "The remaining notes are on the crystal's structure and ground state.", "Nearly all the compounds of Fr from which the hull is built are copies of like elements' compounds, so a missing competing phase is likelier than usual.", "The gap in r²SCAN is typically 20 to 30% too narrow, by our tests."], "structure": {"cell": {"a": 5.319, "c": 6.915}, "sites": [["Fr", "1a", 0, 0, 0], ["Ta", "1d", "1/3", "2/3", 0.5], ["Te", "1f", "2/3", "1/3", 0.5], ["O", "6l", 0.4008, 0.0085, 0.6591]], "relaxed_in": "r²SCAN", "starting_structure": "a guess, made by putting other elements into another crystal's structure, with its cell estimated from like compounds, by learned potentials and a fit to DFT's volumes"}, "values": {"r²SCAN_gap_without_the_coupling_eV": 2.68, "r²SCAN_gap_with_the_coupling_eV": 2.59, "valence_top_at": "near k = (0.04, 0.01, 0)", "conduction_bottom_at": "Γ", "valence_spin_splitting_meV": 31, "valence_spin_splitting_coefficient_α_eV_Å": 0.24, "conduction_spin_splitting_meV": 0, "conduction_spin_splitting_coefficient_α_eV_Å": 0.06}, "ground_state": {"method": "r²SCAN", "program": "dft", "energy_above_hull_meV_per_atom": 24, "magnetic_order": "none"}, "notes_on_the_results": {"notes": ["Without the coupling, neither edge is a threefold level that lies clear of the other bands, so no split-off energy is given.", "Spins at the valence edge: the band's two branches lie 31 meV apart. The edge lies 0.065 Å⁻¹ from Γ, where time reversal makes them meet, and 7.9 meV higher than the band there. Near Γ they part by 2αk, with a linear coefficient α of 0.24 eV Å across [0 0 1] and next to nothing along it. The spins point towards the point or away from it, in a radial pattern. Their component along any one axis makes up at most 50% of their squared length, with each direction of k weighted by its splitting squared. Rashba's pattern makes up 0% of the spins' squared length, with the same weights.", "Spins at the conduction edge: the band's two branches lie within 1 meV of each other. Near Γ they part by 2αk, with a linear coefficient α of 0.06 eV Å across [0 0 1] and next to nothing along it. The spins point towards the point or away from it, in a radial pattern. Their component along any one axis makes up at most 50% of their squared length, with each direction of k weighted by its splitting squared. Rashba's pattern makes up 0% of the spins' squared length, with the same weights."]}, "run_times": {"this_property": ["r²SCAN+SOC single point with band energies (9 atoms, 81 k-points, with a search for the band edges over many further k-points): 69 s on 16 vCPUs (Intel Xeon)."]}}